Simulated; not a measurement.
{"formula": "Ca3MoO6", "space_group": "R-3", "property": "band gap", "method": {"name": "HSE06, without phonons or spin–orbit coupling, but for the values that name the coupling", "program": "dft", "known_error": "In our tests on 35 oxides of early transition metals to which it gave over 4 eV, HSE06's gap was always wider than the measured one, mostly an edge of absorption, by 1.0 eV on average."}, "notes": ["Coordinates of k are in the reciprocal axes of the conventional cell."], "values": {"band_gap_eV": 4.02, "gap_type": "direct", "valence_top_at": "zone-boundary point k = (0.5, 0.5, 0)", "conduction_bottom_at": "zone-boundary point k = (0.5, 0.5, 0)", "least_direct_gap_eV": 4.02, "band_gap_with_spin_orbit_eV": 4.01}, "structure": {"cell": {"a": 9.346, "c": 10.937}, "sites": [["Ca", "18f", 0.0423, 0.27, 0.2047], ["Mo", "3a", 0, 0, 0], ["Mo", "3b", 0, 0, 0.5], ["O", "18f", 0.0264, 0.1775, 0.8961], ["O", "18f", 0.0269, 0.185, 0.4037]], "relaxed_in": "r²SCAN", "starting_structure": "a calculated one from the Alexandria database"}, "ground_state": {"method": "r²SCAN", "program": "dft", "energy_above_hull_meV_per_atom": 0, "band_gap_eV": 2.99, "magnetic_order": "none"}, "notes_on_the_results": {"notes": ["The gap with spin–orbit coupling is HSE06's, less the 0.01 eV that the coupling takes from the gap in r²SCAN on this structure."]}, "run_times": {"this_property": ["HSE06 single point with band energies (20 atoms, 54 k-points, bands at 1 k-point): 52 s on 16 vCPUs (AMD EPYC).", "r²SCAN+SOC single point with band energies (20 atoms, 54 k-points, with a search for the band edges): 4.2 min on 16 vCPUs (AMD EPYC).", "Together these used 82 vCPU-minutes.", "Of these, the runs added for a study of the band edges with spin–orbit coupling used 68 vCPU-minutes."]}}